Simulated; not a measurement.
{"formula": "K2MgV2O7", "space_group": "P4_2/mnm", "property": "refractive index and optical absorption", "method": {"name": "r²SCAN by independent particles, moved to HSE06's gap, without excitons, local fields, phonons or spin–orbit coupling", "program": "dft", "known_error": "In our tests on 54 crystals with direct gaps over 1.2 eV, it missed the refractive index measured below the gap by 3% on average, while Abbe numbers were about a quarter too high, and absorption near the edge was often only half the measured."}, "notes": ["The onsets share the error of HSE06's gap. In our tests on 35 oxides of early transition metals to which it gave over 4 eV, HSE06's gap was always wider than the measured one, mostly an edge of absorption, by 1.0 eV on average.", "The remaining notes are on the crystal's structure and ground state.", "In a chromate or an alkali metal's vanadate, the gap in r²SCAN can be too wide, as four were by 15 to 23% in our tests."], "structure": {"cell": {"a": 8.368, "c": 11.354}, "sites": [["K", "4f", 0.1459, 0.1459, 0], ["K", "4g", 0.3189, 0.6811, 0], ["Mg", "4d", 0, 0.5, 0.25], ["V", "8j", 0.3579, 0.3579, 0.2114], ["O", "4e", 0, 0, 0.3457], ["O", "8j", 0.359, 0.359, 0.3565], ["O", "16k", 0.0891, 0.676, 0.3433]], "relaxed_in": "r²SCAN", "starting_structure": "a measured one from the Crystallography Open Database"}, "values": {"refractive_index_at_long_wavelengths": 1.75, "electronic_permittivity": 3.07, "refractive_index_at_589_nm": 1.79, "refractive_index_at_589_nm_by_polarisation": {"across c": 1.77, "along c": 1.83}, "birefringence_at_long_wavelengths": 0.054, "birefringence_at_589_nm": 0.055, "abbe_number": 29, "onset_of_direct_absorption_at_1_per_μm_eV": 5.33, "onset_above_band_gap_eV": 0.01, "onset_of_direct_absorption_at_10_per_μm_eV": 5.43, "direct_absorption_at_589_nm_per_μm": 0, "efficiency_of_an_ideal_solar_cell_0.5_μm_thick_by_direct_absorption_percent": 0.0}, "ground_state": {"method": "r²SCAN", "program": "dft", "energy_above_hull_meV_per_atom": 0, "magnetic_order": "none"}, "notes_on_the_results": {"notes": ["Every transition is moved up by 1.26 eV, which makes the least direct gap 5.32 eV, as in HSE06. That is also its band gap.", "The transition across r²SCAN's least direct gap, at Γ, is weak: its Kane energy 2|p|²/m is 0.13 eV, as a mean over polarisations (0.00 across c and 0.38 along c). That is summed over the 2 transitions within about 0.03 eV of the lowest. The first transition at that point whose mean Kane energy is 1 eV or more lies 0.26 eV higher.", "The polarisations' onsets lie close together: their spread, from where one reaches 1 per μm to where all do, is 0.06 eV.", "Up to 12 eV, the mean ε₂, smoothed by 0.1 eV, has 6 peaks, of which the lowest in energy and the most prominent are 3.1 at 5.5 eV, 4.7 at 6.5 eV, 4.3 at 8.6 eV and 3.4 at 10.1 eV."]}, "run_times": {"this_property": ["HSE06 single point with band energies (48 atoms, 8 k-points, bands at 4 k-points): 29 s on 32 vCPUs (AMD EPYC).", "r²SCAN single point with independent-particle optics (48 atoms, 36 k-points, 18-point k-mesh for the optics, 393 bands, k·p interpolation between the k-points): 68 s on 16 vCPUs (AMD EPYC).", "r²SCAN single point with independent-particle optics (48 atoms, 36 k-points, 1 k-point for the optics, 129 empty bands): 35 s on 16 vCPUs (AMD EPYC).", "Together these used 43 vCPU-minutes."]}}